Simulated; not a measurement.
{"what": "The least recoil energy that knocks O off a surface, as in sputtering and in the ion step of plasma atomic layer etching", "surface": "bare rutile SnO₂(110)", "kick": "It's given to the O atom, along the outward normal.", "series": "Other records change the material, its ending, the modifier, its coverage, the kicked atoms or the angle.", "method": "Born–Oppenheimer molecular dynamics in plane-wave PAW DFT, with r²SCAN in VASP, a cutoff of 400 eV and no dipole correction. It has Γ alone, Gaussian smearing of 0.08 eV, whose free energy it follows, and the PAW files O and Sn_d.", "search": "The kicked atoms are given one common velocity, and the rest start still, at 0 K. Velocity Verlet moves them on VASP's forces, with no thermostat and a time step that keeps each move under about 0.1 Å. As bonds stretch, the electrons are solved again from spin-polarised starts, and a lower state is taken. A trial near the threshold then goes back to about where that state became the lower. The energy that it still gains is added to the outward motion of the kicked atoms and their ligands. A trial ends once the leading atom has turned back, or has come clear, with whatever it carries, by 2.5 Å more than the covalent radii's sum and at least 4 Å, or by 0.8 Å less once it's over the whole slab and pulled by under 0.2 eV/Å. One that does neither in 1.6 ps or 700 steps, or that nears the slab's next image, counts as not leaving. One that is clear counts as leaving if it has energy to spare. That is its kinetic energy along the normal, less the binding that remains and the numerical drift of the total energy, of which a hot molecule, or one with atoms that weren't kicked, is charged only its rise's share. The binding comes from the slab and the fragment calculated apart, each neutral and as it stands. Kicks are tried until one that takes it off and one that doesn't lie within 6%. That assumes that a stronger kick never does less, which can fail where the atom runs into others or can take them with it. Where that seemed likely, a weaker kick was tried too.", "limits": "This is one site and one direction, and counts only the first flight. What leaves is taken to be neutral, and the electrons stay in their lowest state that was found. Their total spin is free to change, which a real flight may be too quick for, and would then cost more. There are no vibrations, which would spread the threshold, and no spin–orbit coupling, which would lower it for a heavy open-shell atom. It isn't the ion energy at which sputtering begins, since an ion passes on only part of its energy, and that has to be turned outwards.", "check_against_measurements": "Three thresholds in r²SCAN were checked against electron-beam damage. A threshold's largest part is the energy to free an atom, which was checked by 24 elements' cohesive energies, without zero-point or spin–orbit terms. In r²SCAN those are a mean of 0.36 eV (6%) off, and the differences between elements 0.51 eV (25%), of which 94% have the right sign. The three thresholds meet the marks that were set beforehand, and those differences miss theirs, of 20%. Neither check has a surface of this sort, so it's unchecked.", "slab": "Sn₄₈O₉₆, over 129 Å². The slab was cut from the bulk crystal, with 4 trilayers, of which the lowest 2 are held. Its back is bare and relaxed. Binding on this face changes with the number of layers. On the bare slab, split water is bound about 0.1 eV (6%) more weakly than with five or six. Its lattice is r²SCAN+rVV10's, from our DFT code. Its free atoms were relaxed in r²SCAN in VASP, to a largest force of 0.03 eV/Å.", "the_kicked_atoms": {"about": "In r²SCAN, before the kick. Bonds are judged by distance, up to 1.25 times the covalent radii's sum, but none is counted between a compound's cations, and only one for an H on a non-metal. Bader's charges scatter by about 0.1 e between like atoms.", "kicked_mass_Da": 16.0, "depth_of_the_O_under_the_highest_atom_Å": 0.0, "bonds_to_the_rest_Å": {"O–Sn": [1.98, 1.98]}, "Bader_charges_e": {"the_kicked_O": -1.19, "mean_of_the_atoms_that_hold_it": {"Sn": 2.51}}, "the_slab's_gap_on_these_k_points_eV": 1.42}, "trials_in_r²SCAN": [{"kick_eV": 5.847, "outcome": "O comes clear, but would fall back", "after_fs": 113, "steps_calculated": 47, "highest_rise_Å": 2.41, "kinetic_energy_along_the_normal_eV": 0.03, "binding_that_remains_eV": 0.11, "spare_eV": -0.07, "gained_by_changes_of_spin_state_eV": 0.04, "drift_of_the_total_energy_%_of_the_kick": -0.2}, {"kick_eV": 6.169, "outcome": "O leaves", "after_fs": 61, "steps_calculated": 31, "highest_rise_Å": 2.53, "kinetic_energy_along_the_normal_eV": 0.42, "binding_that_remains_eV": 0.07, "spare_eV": 0.26, "gained_by_changes_of_spin_state_eV": 0.01, "drift_of_the_total_energy_%_of_the_kick": 1.5}, {"kick_eV": 8.035, "outcome": "O leaves", "after_fs": 40, "steps_calculated": 30, "highest_rise_Å": 2.67, "kinetic_energy_along_the_normal_eV": 2.35, "binding_that_remains_eV": 0.07, "spare_eV": 2.21, "gained_by_changes_of_spin_state_eV": 0.01, "drift_of_the_total_energy_%_of_the_kick": 0.8}], "the_slowest_flight_that_left": {"about": "In r²SCAN, after the kick of 6.169 eV. The rise, the kinetic energy and the pull are along the normal, for the centre of mass of the kicked atoms with any ligands that hung on them, less any that have broken away. Their moment is that within the PAW spheres, which hold only part of it.", "columns": ["fs", "rise_Å", "kinetic_energy_eV", "the_cell's_potential_energy_eV", "pull_back_eV_per_Å", "moment_μB"], "rows": [[6.53, 0.53, 4.53, 1.65, 4.99, 0.0], [14.99, 1.06, 2.34, 3.75, 2.75, 0.98], [26.75, 1.58, 1.16, 4.81, 1.69, 1.22], [40.36, 2.02, 0.64, 5.38, 0.77, 1.38], [61.36, 2.53, 0.42, 5.41, 0.19, 1.51]], "hardest_pull_eV_per_Å": 5.26, "at_a_rise_of_Å": 0.71, "as_O_comes_clear": {"angle_from_the_normal_deg": 0, "kinetic_energy_of_its_sideways_motion_eV": 0.0, "kinetic_energy_of_the_slab_eV": 0.43, "largest_move_of_an_atom_of_the_slab_Å": 0.2}}, "tests_of_the_method": {"The frozen removal energy in r²SCAN on a shifted 2×2 mesh": {"eV": 5.89, "difference_eV": 0.36, "difference_%": 6.6}}, "structure": {"about": "In Å, with atoms counted from 0.", "cell": [[11.709, 0.0, 0.0], [4.018, 10.997, 0.0], [0.0, 0.0, 26.9]], "symbols": ["O", "O", "O", "O", "O", "O", "Sn", "Sn", "Sn", "Sn", "Sn", "Sn", "Sn", "Sn", "Sn", "Sn", "Sn", "Sn", "O", "O", "O", "O", "O", "O", "O", "O", "O", "O", "O", "O", "O", "O", "O", "O", "O", "O", "O", "O", "O", "O", "O", "O", "Sn", "Sn", "Sn", "Sn", "Sn", "Sn", "Sn", "Sn", "Sn", "Sn", "Sn", "Sn", "O", "O", "O", "O", "O", "O", "O", "O", "O", "O", "O", "O", "O", "O", "O", "O", "O", "O", "O", "O", "O", "O", "O", "O", "Sn", "Sn", "Sn", "Sn", "Sn", "Sn", "Sn", "Sn", "Sn", "Sn", "Sn", "Sn", "O", "O", "O", "O", "O", "O", "O", "O", "O", "O", "O", "O", "O", "O", "O", "O", "O", "O", "O", "O", "O", "O", "O", "O", "Sn", "Sn", "Sn", "Sn", "Sn", "Sn", "Sn", "Sn", "Sn", "Sn", "Sn", "Sn", "O", "O", "O", "O", "O", "O", "O", "O", "O", "O", "O", "O", "O", "O", "O", "O", "O", "O"], "positions": [[9.784, 2.749, 2.0], [12.405, 4.582, 2.0], [3.318, 6.415, 2.0], [5.939, 8.248, 2.0], [8.56, 10.081, 2.0], [7.163, 0.916, 2.0], [11.706, 0.0, 3.57], [2.619, 1.833, 3.57], [5.24, 3.666, 3.57], [7.861, 5.498, 3.57], [10.482, 7.331, 3.57], [13.104, 9.164, 3.57], [11.095, 3.666, 3.164], [13.716, 5.498, 3.164], [4.628, 7.331, 3.164], [7.25, 9.164, 3.164], [5.852, 0.0, 3.164], [8.474, 1.832, 3.164], [12.303, 1.937, 3.285], [3.216, 3.77, 3.285], [5.837, 5.603, 3.285], [8.458, 7.436, 3.285], [11.079, 9.269, 3.285], [9.682, 0.104, 3.285], [9.886, 5.394, 3.286], [12.507, 7.226, 3.286], [3.42, 9.059, 3.286], [6.041, 10.892, 3.286], [4.644, 1.728, 3.286], [7.265, 3.561, 3.286], [9.784, 2.749, 4.616], [12.405, 4.582, 4.616], [3.318, 6.415, 4.616], [5.939, 8.248, 4.616], [8.56, 10.08, 4.616], [7.163, 0.916, 4.616], [11.706, 0.0, 5.556], [2.619, 1.833, 5.556], [5.24, 3.666, 5.556], [7.861, 5.499, 5.556], [10.482, 7.332, 5.556], [13.103, 9.165, 5.556], [9.784, 2.749, 6.634], [12.405, 4.582, 6.634], [3.318, 6.415, 6.634], [5.939, 8.248, 6.634], [8.56, 10.081, 6.634], [7.163, 0.916, 6.634], [1.308, 0.916, 6.898], [3.93, 2.749, 6.898], [6.551, 4.582, 6.898], [9.172, 6.415, 6.898], [11.793, 8.248, 6.898], [14.414, 10.081, 6.898], [10.341, 4.743, 6.744], [12.962, 6.576, 6.744], [3.875, 8.409, 6.744], [6.496, 10.242, 6.744], [5.099, 1.077, 6.744], [7.72, 2.91, 6.744], [11.848, 2.589, 6.745], [2.76, 4.422, 6.745], [5.381, 6.254, 6.745], [8.002, 8.087, 6.745], [10.624, 9.92, 6.745], [9.226, 0.756, 6.745], [11.706, 0.0, 8.166], [2.619, 1.833, 8.166], [5.24, 3.666, 8.166], [7.861, 5.498, 8.166], [10.482, 7.331, 8.166], [13.104, 9.164, 8.166], [9.782, 2.748, 8.726], [12.404, 4.581, 8.726], [3.316, 6.414, 8.726], [5.937, 8.247, 8.726], [8.559, 10.08, 8.726], [7.161, 0.915, 8.726], [11.707, 0.0, 10.266], [2.62, 1.833, 10.267], [5.241, 3.666, 10.266], [7.862, 5.499, 10.267], [10.483, 7.332, 10.267], [13.104, 9.164, 10.266], [11.093, 3.665, 9.998], [13.714, 5.497, 9.998], [4.627, 7.33, 9.998], [7.248, 9.163, 9.998], [5.851, -0.001, 9.998], [8.472, 1.832, 9.998], [12.264, 1.993, 10.151], [3.177, 3.826, 10.151], [5.798, 5.659, 10.151], [8.419, 7.492, 10.151], [11.041, 9.325, 10.151], [9.643, 0.16, 10.151], [9.925, 5.338, 10.15], [12.547, 7.171, 10.15], [3.459, 9.004, 10.15], [6.08, 10.837, 10.149], [4.683, 1.673, 10.149], [7.304, 3.506, 10.15], [9.782, 2.749, 11.346], [12.404, 4.582, 11.346], [3.316, 6.415, 11.346], [5.937, 8.248, 11.346], [8.559, 10.081, 11.346], [7.161, 0.917, 11.346], [4.019, 10.996, 12.295], [2.622, 1.831, 12.295], [5.243, 3.664, 12.295], [7.864, 5.497, 12.295], [10.485, 7.331, 12.295], [13.106, 9.163, 12.295], [9.786, 2.749, 13.335], [12.407, 4.582, 13.335], [3.319, 6.415, 13.335], [5.941, 8.248, 13.336], [8.562, 10.081, 13.336], [7.164, 0.916, 13.336], [1.311, 0.917, 13.755], [3.931, 2.75, 13.755], [6.553, 4.582, 13.755], [9.174, 6.415, 13.755], [11.795, 8.248, 13.755], [14.416, 10.081, 13.755], [10.382, 4.688, 13.629], [13.003, 6.521, 13.629], [3.915, 8.354, 13.629], [6.537, 10.186, 13.629], [5.139, 1.022, 13.63], [7.76, 2.855, 13.629], [11.811, 2.644, 13.625], [2.724, 4.477, 13.625], [5.345, 6.309, 13.625], [7.966, 8.142, 13.625], [10.587, 9.975, 13.625], [9.19, 0.811, 13.625], [11.707, 0.002, 14.926], [2.62, 1.835, 14.926], [5.241, 3.668, 14.926], [7.862, 5.501, 14.926], [10.484, 7.334, 14.926], [13.105, 9.167, 14.926]], "held_atoms": [0, 1, 2, 3, 4, 5, 6, 7, 8, 9, 10, 11, 12, 13, 14, 15, 16, 17, 18, 19, 20, 21, 22, 23, 24, 25, 26, 27, 28, 29, 30, 31, 32, 33, 34, 35, 36, 37, 38, 39, 40, 41, 42, 43, 44, 45, 46, 47, 48, 49, 50, 51, 52, 53, 54, 55, 56, 57, 58, 59, 60, 61, 62, 63, 64, 65, 66, 67, 68, 69, 70, 71], "kicked_atoms": [138], "direction_of_the_kick": [0, 0, 1], "moves_of_over_0.2_Å_by_the_end_of_the_trial_at_6.169_eV": {"O 138": [0.0, 0.0, 2.53]}}, "run_times": ["r²SCAN relaxation in VASP (144 atoms): 890 s on 32 vCPUs (AMD EPYC).", "single point in VASP (r²SCAN), 7 runs (143 to 144 atoms): 341 to 999 s each on 32 vCPUs (AMD EPYC, Intel Xeon).", "single points of a free atom or molecule in VASP, in several spin states (r²SCAN) (1 atoms): 37 s on 16 vCPUs (AMD EPYC).", "a leg of a r²SCAN trajectory in VASP, 10 runs (144 atoms): 795 to 5,363 s each on 32 vCPUs (AMD EPYC, Intel Xeon).", "single points in VASP (r²SCAN, r²SCAN+rVV10, PBEsol, RPBE), 2 runs (143 to 144 atoms): 352 to 433 s each on 32 vCPUs (AMD EPYC).", "single points of a free atom or molecule in VASP, in several spin states (r²SCAN, r²SCAN+rVV10, PBEsol, RPBE) (1 atoms): 45 s on 16 vCPUs (AMD EPYC).", "r²SCAN single point in VASP, with Bader's charges by critic2 (144 atoms): 361 s on 32 vCPUs (AMD EPYC).", "single points in VASP (r²SCAN, HSE06), 2 runs (143 to 144 atoms): 2,036 to 2,280 s each on 32 vCPUs (AMD EPYC, Intel Xeon).", "single points of a free atom or molecule in VASP, in several spin states (r²SCAN, HSE06) (1 atoms): 55 s on 16 vCPUs (AMD EPYC)."]}